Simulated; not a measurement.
{"formula": "Cu2In2SiS6", "space_group": "Cc", "property": "orbital make-up of the electronic states", "method": {"name": "r²SCAN, with Löwdin's projections of the states", "program": "our DFT code", "known_error": "In our tests on 61 crystals, our DFT code and VASP agreed within 0.05 eV on a centre and 1 point on a share nine times in ten, but another choice of orbitals often changes a share by 10 to 60% of itself, and typically moves a centre by 0.1 eV, or by 0.3 for an early metal's d and 0.7 for a metal's p."}, "notes": ["Our DFT code projects the states on free atoms' orbitals, made orthogonal by Löwdin's method, and our own script averages over energy, so counts and shares are approximate.", "A shell's centre is the mean energy of the middle 80% of its filled states, over all its element's atoms, and its marks are the means around their 10% and 90% points. Its count includes its share of the bonds, so a formally empty shell has one too.", "The shares of the highest filled and the lowest empty state are means over any states that are degenerate with them. Those within 0.3 eV can differ, since a flatter band nearby can outweigh that state.", "The rest of the states lies in shells that aren't named, such as most elements' outer s, or in no orbital, as between the atoms. Most metals' empty p shells aren't projected on, so their neighbours' counts and shares take in part of that weight.", "These states are calculated without spin–orbit coupling, which would split In 5p.", "The remaining notes are on the crystal's structure and ground state.", "r²SCAN puts Cu's and Ag's filled d levels too high, so such a compound's gap is typically 0.6 to 1.1 eV too narrow, and can close."], "values": {"filled_shells": {"Cu 3d": {"electrons_per_atom": 9.8, "centre_eV": -1.23, "lower_mark_eV": -3.2, "upper_mark_eV": -0.4}, "In 5s": {"electrons_per_atom": 1.0, "centre_eV": -6.72, "lower_mark_eV": -13.4, "upper_mark_eV": -2.8}, "In 5p": {"electrons_per_atom": 1.5, "centre_eV": null, "lower_mark_eV": null, "upper_mark_eV": -2.0}, "Si 3p": {"electrons_per_atom": 2.2, "centre_eV": null, "lower_mark_eV": null, "upper_mark_eV": -3.2}, "S 3p": {"electrons_per_atom": 4.7, "centre_eV": -3.62, "lower_mark_eV": -6.3, "upper_mark_eV": -1.2}}, "shares_within_0.3_eV_of_the_valence_band_top_percent": {"Cu 3d": 58, "S 3p": 36, "In 5p": 1, "the rest": 4}, "shares_within_0.3_eV_of_the_conduction_band_bottom_percent": {"In 5s": 31, "S 3p": 27, "Cu 3d": 5, "In 5p": 4, "the rest": 33}, "shares_of_the_highest_filled_state_percent": {"Cu 3d": 54, "S 3p": 42, "the rest": 3}, "shares_of_the_lowest_empty_state_percent": {"In 5s": 32, "S 3p": 22, "Cu 3d": 4, "In 5p": 3, "the rest": 39}}, "structure": {"cell": {"a": 11.919, "b": 6.812, "c": 12.011, "beta": 110.34}, "sites": [["Cu", "4a", 0, 0.1156, 0], ["Cu", "4a", 0.2008, 0.2714, 0.6548], ["In", "4a", 0.0167, 0.3814, 0.3053], ["In", "4a", 0.3416, 0.0711, 0.9984], ["Si", "4a", 0.267, 0.2407, 0.2401], ["S", "4a", 0.0196, 0.2276, 0.4967], ["S", "4a", 0.1906, 0.2607, 0.0536], ["S", "4a", 0.1947, 0.0119, 0.7912], ["S", "4a", 0.2143, 0.5, 0.3048], ["S", "4a", 0.3824, 0.2496, 0.6087], ["S", "4a", 0.4546, 0.242, 0.3069]], "relaxed_in": "r²SCAN", "starting_structure": "a calculated one from the Materials Project"}, "ground_state": {"method": "r²SCAN", "program": "our DFT code", "energy_above_hull_meV_per_atom": 47, "magnetic_order": "none"}, "notes_on_the_results": {"notes": ["Part of In 5p lies far down, among the s bands, which pull its lower mark down to −14.1 eV, and can pull its centre too, which comes out at −6.56 eV, so neither is given as a value.", "Part of Si 3p lies far down, among the s bands, which pull its lower mark down to −13.7 eV, and can pull its centre too, which comes out at −7.77 eV, so neither is given as a value.", "Energies are from the valence-band top, and states are counted down to −12 eV, or −17 for In 5s, In 5p, Si 3p and S 3p. A shell may have gaps between its marks, so its centre is a mean and needn't be a level. Weight in a distant band can pull a mark far out, and the centre too."]}, "run_times": {"this_property": ["Our DFT code, r²SCAN single point with density of states (22 atoms, 6×6×6 k-mesh, 10×10×10 k-mesh for the density of states): 3.4 min on 16 vCPUs (AMD EPYC)."]}}